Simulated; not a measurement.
{"formula": "TaMoIrPt", "space_group": "Pmmm", "property": "optical response and colour of a metal", "method": {"name": "r²SCAN", "program": "dft", "known_error": "In our tests on 21 metals, its reflectance near 633 nm missed the measured one by 4 percentage points in the median, but by 19 to 28 in copper, TiN and AuAl₂, and in an earlier test by 38 in VN."}, "notes": ["The spectrum is that of independent particles, without local fields or spin–orbit coupling. The free electrons' damping isn't calculated, but taken as 0.1 eV. The transitions between bands are smeared by 0.1 eV, and their lifetimes, which would smooth peaks and dips, are left out.", "A reflectance is a flat surface's at normal incidence, and the colour is that of its mirror reflection in daylight. They and ε are means over polarisations. The film is free-standing and has that mean ε, and the sunlight is AM1.5G. The sphere is far smaller than the wavelength, and a value for a range is a mean over photon energy.", "The lowest plasmon is taken as the first energy at which ε₁ rises through zero with an ε₂ under 2, or under 5 if that zero is sharp. The strongest peak of energy loss can lie far higher. Over 8 eV ε₁ often grazes zero, so the plasmon can be many eV wide, and another zero could have counted. Its energy hasn't been tested against measurement."], "values": {"unscreened_plasma_energy_of_free_electrons_eV": 6.23, "least_unscreened_plasma_energy_over_polarisations_eV": 6.04, "polarisation_of_plasmon_and_onset": "none, as they are those of the mean ε", "lowest_plasmon_eV": 14.04, "interband_onset_eV": null, "reflectance_percent": {"450 nm": 58, "550 nm": 58, "633 nm": 57, "650 nm": 57}, "permittivity_at_633_nm": {"ε1": 8.1, "ε2": 33}, "interband_ε2": {"0.5 eV": 39, "0.75 eV": 28, "1 eV": 26, "1.25 eV": 24, "1.5 eV": 29, "2 eV": 32, "3 eV": 25, "5 eV": 14}, "colour_CIELAB": {"L*": 80, "a*": 0, "b*": 0, "C*": 1}, "sunlight_absorbed_by_an_opaque_piece_percent": 39, "daylight_through_a_10_nm_film_percent": 13, "width_of_hyperbolic_range_eV": 0.0, "absorption_of_a_small_sphere_in_water_um2_per_um3": {"400 to 700 nm": 8.6, "700 to 1350 nm": 4.6}, "mean_interband_ε2_from_800_to_2500_nm": 28}, "structure": {"cell": {"a": 3.924, "b": 3.931, "c": 3.993}, "sites": [["Ta", "1a", 0, 0, 0], ["Mo", "1f", 0.5, 0.5, 0], ["Ir", "1d", 0.5, 0, 0.5], ["Pt", "1g", 0, 0.5, 0.5]], "relaxed_in": "r²SCAN", "starting_structure": "a calculated one from the Alexandria database"}, "ground_state": {"method": "r²SCAN", "program": "dft", "energy_above_hull_meV_per_atom": 25, "magnetic_order": "none"}, "notes_on_the_results": {"notes": ["The free electrons' plasma energy is 6.23 eV (6.0 along a, 6.3 along b and 6.4 along c). The mean ε₁ first rises through zero at 1.18 eV, but with an ε₂ of 26 that is too damped to count as a plasmon. The lowest zero that is sharp, or has little loss, is the plasmon at 14.04 eV.", "Up to 8 eV, the mean ε₂ of the transitions between bands has a local peak of 32 at 2.0 eV. It is already over 1 at 0.3 eV, the lowest energy that is looked at, so no onset is given. A clear window, in which it stays under 1 just above the plasmon, is looked for only where the plasmon lies under 5 eV.", "At 633 nm, by axis, ε is 12 + 37i along a, 6.9 + 44i along b and 5.2 + 18i along c. Depending on the polarisation, it reflects 60% along a, 64% along b and 48% along c, a contrast of 16 points.", "The absorption of a small sphere of it in water has no strong, clear peak between 0.5 and 5 eV, but rises to 39 μm² per μm³ by 5 eV. The sphere's plasmon needs ε₁ near −3.5 and a small ε₂.", "From 2.16 eV to 4.38 eV, ε₁ is negative for one polarisation and positive for another, and that is the widest of several such stretches. But to count as hyperbolic it has to be larger in size than ε₂ in both, and no such range is 0.05 eV wide. Within that stretch it comes nearest at 3.15 eV, where ε is −5.4 + 29i along a, −5.9 + 27i along b and 4.4 + 20i along c."]}, "run_times": {"this_property": ["r²SCAN single point with independent-particle optics (4 atoms, 896 k-points, 448-point k-mesh for the optics, 72 bands, k·p interpolation between the k-points): 66 s on 4 vCPUs (AMD EPYC)."]}}